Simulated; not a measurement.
{"formula": "GaSnBi2", "space_group": "P4/mmm", "property": "electric field gradients and quadrupole couplings", "method": {"name": "r²SCAN+rVV10", "program": "dft", "known_error": "In our tests on 74 crystals, 83 quadrupole couplings of various elements lay typically 10% from the measured ones, and within 25% four times in five, though small ones can be far off."}, "notes": ["The gradients are for atoms at rest. Vzz is the tensor's principal value of largest size. A coupling is the size of eQVzz/h, for the isotope's tabulated quadrupole moment Q (Stone, IAEA, INDC(NDS)-0833, 2021, and for Bi arXiv:2503.19488). The gradients are calculated with harder PAW data than usual, which can change the gradients at elements other than Bi by about a tenth.", "Spin–orbit coupling is left out, which can move the gradients at and beside Sn and Bi. In our tests it moved some heavy elements' by next to nothing, and Bi's in Bi₂Se₃ by over half."], "caution": "Some of these results are doubtful; see the notes after them.", "structure": {"cell": {"a": 4.83, "c": 4.727}, "sites": [["Ga", "1a", 0, 0, 0], ["Sn", "1c", 0.5, 0.5, 0], ["Bi", "2e", 0, 0.5, 0.5]], "relaxed_in": "r²SCAN+rVV10", "starting_structure": "a calculated one from the Alexandria database"}, "values": {"sites": {"Ga": {"Vzz_1e21_V_per_m2": -0.01}, "Sn": {"Vzz_1e21_V_per_m2": 0.84, "asymmetry": 0.0}, "Bi": {"Vzz_1e21_V_per_m2": -15.6, "asymmetry": 0.25, "Vzz_axis": "along c", "isotope": "209Bi", "quadrupole_coupling_size_MHz": 159, "highest_NQR_line_MHz": 26.4}}}, "ground_state": {"method": "r²SCAN+rVV10", "program": "dft", "energy_above_hull_meV_per_atom": 218, "magnetic_order": "none"}, "notes_on_the_results": {"notes": ["By Löwdin's projections, Bi's p orbital along the axis of Vzz holds 1.03 electrons, and the two across it 0.97 each on average. These counts move charge from anions to cations, so they compare only between sites with like neighbours, and to about 0.03 electron. In our tests an imbalance of under 0.2 electron followed the gradient poorly.", "At Ga and Sn, a coarser mesh of k-points may change the gradient by up to a quarter, or by 0.04 × 10²¹ V/m² where it is small.", "At Ga the asymmetry comes out as 0.00, and 69Ga's coupling and highest NQR line as 0.059 and 0.03 MHz. Only Vzz is given as a value, and it shows only that the gradient is near zero, since in a metal so small a one may be mostly the k-mesh's noise.", "The remaining notes are on the crystal's structure and ground state.", "Spin–orbit coupling takes the ground state's density of states at the Fermi level from 0.52 to 0.63 per eV per atom."]}, "run_times": {"this_property": ["r²SCAN+rVV10 single point with electric field gradients, 2 runs (4 atoms, 800 eV cutoff): 14 s (3,456 k-points) and 56 s (9,248 k-points) on 16 vCPUs.", "r²SCAN+rVV10 single point (4 atoms, 1,936 k-points): 36 s on 4 vCPUs (Intel Xeon).", "Together these used 21 vCPU-minutes."]}}